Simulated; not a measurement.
{"formula": "MnCl2·4H2O", "space_group": "P2_1/c", "property": "band gap", "method": {"name": "HSE06, without phonons or spin–orbit coupling", "program": "dft"}, "notes": ["Excitations within a partly filled d shell can absorb light far below this gap.", "Coordinates of k are in the reciprocal axes of the conventional cell.", "The remaining notes are on the crystal's structure and ground state.", "r²SCAN+U+rVV10 can choose the wrong magnetic order, or give one to a crystal that really has none."], "caution": "The crystal's structure or ground state is in some doubt; see the notes after the results.", "values": {"band_gap_eV": 5.35, "gap_type": "indirect, but nearly direct", "valence_top_at": "zone-boundary point k = (0.5, 0, 0)", "conduction_bottom_at": "Γ", "least_direct_gap_eV": 5.38, "least_direct_gap_at": "Γ", "sizes_of_the_largest_moments_within_atomic_spheres_μB": {"Mn": 4.28}}, "structure": {"cell": {"a": 6.049, "b": 9.28, "c": 11.684, "beta": 110.83}, "sites": [["Mn", "4e", 0.2494, 0.1683, 0.2375], ["O", "4e", 0.044, 0.6155, 0.1965], ["O", "4e", 0.1687, 0.5339, 0.6374], ["O", "4e", 0.4808, 0.729, 0.3395], ["O", "4e", 0.5023, 0.5291, 0.1292], ["H", "4e", 0.0141, 0.6493, 0.1126], ["H", "4e", 0.068, 0.512, 0.1913], ["H", "4e", 0.0118, 0.5736, 0.5965], ["H", "4e", 0.2785, 0.5801, 0.6049], ["H", "4e", 0.321, 0.6925, 0.2938], ["H", "4e", 0.3682, 0.5562, 0.0575], ["H", "4e", 0.4811, 0.1957, 0.0758], ["H", "4e", 0.5028, 0.0758, 0.6391], ["Cl", "4e", 0.0346, 0.6897, 0.9365], ["Cl", "4e", 0.3513, 0.1314, 0.8887]], "relaxed_in": "r²SCAN+U+rVV10 (U = 1.7 eV on Mn)", "starting_structure": "a measured one from the Crystallography Open Database"}, "ground_state": {"method": "r²SCAN+U+rVV10", "program": "dft", "energy_above_hull_meV_per_atom": 0, "band_gap_eV": 4.39, "magnetic_order": "antiferromagnetic", "kind_of_order_is_decided_in_this_method": false}, "notes_on_the_results": {"notes": ["The remaining notes are on the crystal's structure and ground state.", "Its volume ends 6% smaller than in the measured structure from which it began. The calculation leaves out thermal and zero-point expansion.", "The magnetic order is undecided, since the lowest states are too close to rank with confidence.", "The gap depends on the order: in r²SCAN+U+rVV10 and on the same k-points, another state, with a net moment of 2.5 μB per formula unit, has a gap that is 0.19 eV narrower."], "on_the_method": {"known_error": "We have no test on such salts of divalent manganese, and in our tests on ten ionic halides without moments, to which it gave 4 to 6 eV, HSE06 was 1.1 to 2.6 eV narrower than the measured band gap."}}, "run_times": {"this_property": ["HSE06 single point with band energies (60 atoms, 12 k-points, bands at 6 k-points, spin-polarised): 2.7 min on 16 vCPUs (Intel Xeon)."]}}